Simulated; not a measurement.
{"formula": "Zr3SnO8", "space_group": "I-42m", "property": "vacancy", "of": {"defect": "Zr vacancy", "charge": 0}, "method": {"name": "r²SCAN supercell, relaxed in a fixed cell", "program": "dft", "known_error": "In 25 pure metals the vacancy's energy was 0.3 eV from the measured one on average and up to 1.1 eV off, and five vacancies other than O's in compounds with a gap were 0.2 to 1.1 eV too low; no alloy or metallic compound was checked, and of magnetic compounds only two oxides, whose O vacancies were 0.3 and 0.9 eV too high."}, "notes": ["Only the neutral defect was calculated, though in a crystal with a gap a charged one may cost less.", "An element's sites are numbered in the order in which the structure lists them.", "The values leave out spin–orbit coupling.", "The remaining notes are on the crystal's structure and ground state.", "The gap in r²SCAN is typically 20 to 30% too narrow, by our tests."], "caution": "Some of these results are doubtful; see the notes after them.", "values": {"formation_energy_with_its_atom_put_in_its_element_eV": null, "element_as": null, "change_of_net_moment_muB": null}, "structure": {"cell": {"a": 5.094, "c": 10.541}, "sites": [["Zr", "2a", 0, 0, 0], ["Zr", "4d", 0, 0.5, 0.25], ["Sn", "2b", 0, 0, 0.5], ["O", "8i", 0.2197, 0.2197, 0.1557], ["O", "8i", 0.2358, 0.2358, 0.4041]], "relaxed_in": "r²SCAN", "starting_structure": "a calculated one from the Alexandria database"}, "ground_state": {"method": "r²SCAN", "program": "dft", "energy_above_hull_meV_per_atom": 54, "magnetic_order": "none"}, "notes_on_the_results": {"notes": ["Those differ slightly, which adds to the error of any difference between the runs, and can by itself fail a check.", "Its energy isn't settled. The crystal itself has a lower form, into which the defect lets it relax. With the atom put back, the supercell of 96 atoms relaxes to 3 meV per atom under the crystal, or 0.24 eV in all. There O has moved furthest, by 0.35 Å, and to within 0.1 Å the space group is C2. In a supercell of 96 atoms that repeats every 10.2 Å, the calculation gave 14.45 eV for the vacancy on Zr2, against ω-Zr (space group P6/mmm, lower in r²SCAN than its usual form). The vacancy is set against the supercell relaxed without it, which lies 0.24 eV under the undistorted crystal. A lone vacancy's energy in this crystal may be very different, so nothing here counts as a value. A learned potential (PET-OMat) finds the crystal itself ready to distort, as DFT does, so DFT started from the undistorted crystal. There was no general search for other minima, and one may be lower. 16 further starting structures for DFT had a new bond or two between the vacancy's anions, or one anion moved into the empty site. One of the second kind gave the lowest form. Its lead over the other forms may include the crystal's own gain."]}, "run_times": {"this_property": ["The learned potential PET-OMat, relaxations of a supercell with a vacancy (95 atoms, 2 defect positions): 86 s on 16 vCPUs (AMD EPYC).", "r²SCAN relaxation in a fixed cell, 23 runs (9 k-points): from 38 s (96 atoms, 9 steps) to 6.5 min (95 atoms, 31 steps) on 16 vCPUs, summing to 61 min.", "r²SCAN single point, 41 runs: from 22 s to 3.8 min (both of those: 95 atoms, 9 k-points, spin-polarised) on 16 vCPUs, summing to 47 min.", "r²SCAN single point, 2 runs (12 atoms): 7 s (72 k-points) and 9 s (128 k-points) on 4 vCPUs (Intel Xeon).", "r²SCAN single point, 2 runs (95 atoms, 9 k-points, spin-polarised): 3.3 to 4.5 min each on 16 vCPUs (Intel Xeon).", "Together these used 31 vCPU-hours.", "Its runs, timed or not, include those on the perfect crystal, but not any shared ones behind its element's energy."]}}